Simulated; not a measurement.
{"material": "Si₀.₇₅Ge₀.₁₂₅Sn₀.₁₂₅/Si on Si(110)", "family": "junctions of silicon, germanium and tin", "design": {"substrate": "Si", "face": "110", "first": "Si0.75Ge0.125Sn0.125", "second": "Si"}, "junction": "Si₀.₇₅Ge₀.₁₂₅Sn₀.₁₂₅/Si on Si(110)", "substrate": "Si", "face": "110", "method": "VASP. Each layer is strained to the substrate's lattice and relaxed in r²SCAN+rVV10. Its band edges are HSE06's, plus the shift that spin–orbit coupling gives the valence edge in r²SCAN. A superlattice of the two, relaxed in r²SCAN, lines them up. An alloy's conduction edge is the centre of its lowest unfolded valley. Its valence edge comes from the centre of its cell's three top levels, split again by the standard three-band formula, with its parents' calculated splitting under this strain and the cell's own strength of spin–orbit coupling.", "check_against_measurements": {"summary": "Against 19 measured junctions on (001), the barrier for holes missed by 0.10 eV on average, which passed narrowly. Most were measured by only one laboratory each, 17 have pure silicon as one side, and only three differ in tin, by up to 10%. The four barriers for electrons all join silicon to alloys with at most 35% germanium, so those in germanium-rich or tin alloys are unchecked, as are junctions of germanium with its tin alloys, the (110) face and the gaps.", "properties": {"barrier for holes": {"bar": "met", "least_change_taken_as_resolved": "0.2 eV"}, "barrier for electrons": {"bar": "missed, with only four measured junctions against the six needed, though those were 0.05 eV off on average", "least_change_taken_as_resolved": "0.2 eV"}}}, "limits": "The atoms are at rest and the interfaces abrupt. Each layer is taken as coherent and uniform, whether or not it could be grown so. This method's gaps are mostly too small, by up to about 0.3 eV in cubic III–V compounds, 0.5 in cubic II–VI ones and 0.9 in ZnO, so it can close a narrow gap that is really open. Against the centre of the top levels in cells of 256 atoms, in r²SCAN without spin–orbit coupling, an alloy's valence edge was mostly within 0.04 eV, but up to 0.12 too low in alloys of very unlike anions, whose highest, partly localised level lay up to 0.18 above it. The small cell also mixes the valleys, so the conduction edge can lie 0.3 eV above the cell's lowest level, and is then uncertain by about 0.1.", "definition": "A barrier is the step in energy that a carrier meets in passing from the first layer into the second, as the mean of the superlattice's two interfaces. For electrons it is the second layer's conduction edge less the first's, and for holes the first layer's valence edge less the second's.", "barriers_eV": {"HSE06": {"electrons": 0.226, "holes": 0.602}, "HSE06 with spin–orbit coupling": {"electrons": 0.226, "holes": 0.624}}, "alignment_as_calculated": "of type I, with both carriers in the first layer", "first_layer": {"material": "Si0.75Ge0.125Sn0.125", "cell": "one special quasirandom structure of 32 atoms", "unstrained_a_by_Vegards_law_A": 5.597, "mean_strain_in_plane_percent": -2.95, "strain_along_growth_axis_percent": 1.44, "mean_tensile_stress_in_plane_GPa": -5.9, "mean_bond_lengths_A": {"Ge–Ge": 2.382, "Ge–Sn": 2.531, "Si–Ge": 2.389, "Si–Si": 2.339, "Si–Sn": 2.505, "Sn–Sn": 2.675}, "band_gap_eV": {"HSE06": 0.31, "HSE06 with spin–orbit coupling": 0.273}, "HSE06_valleys_above_conduction_edge_eV": {"X": [0.53, 0.54, 0.0], "Δ": [0.47, 0.46, 0.05], "L": [1.47, 1.46, 0.89, 0.92], "Γ": [1.87]}, "splitting_of_top_two_valence_bands_from_its_parents_under_this_strain_eV": 0.127, "small_cells_own_highest_level_above_the_valence_edge_eV": 0.018, "structure_before_relaxing": {"cell_A": [[7.682, 0.0, 0.0], [0.0, 10.864, 0.0], [0.0, 0.0, 8.059]], "symbols": ["Si", "Si", "Si", "Si", "Sn", "Si", "Ge", "Si", "Si", "Si", "Si", "Si", "Sn", "Ge", "Ge", "Si", "Si", "Si", "Si", "Ge", "Si", "Si", "Si", "Si", "Si", "Si", "Si", "Sn", "Si", "Si", "Sn", "Si"], "positions_A": [[0.0, 0.0, 1.007], [0.0, 1.358, 3.022], [1.92, 2.716, 3.022], [1.92, 4.074, 1.007], [0.0, 0.0, 5.037], [0.0, 1.358, 7.051], [1.92, 2.716, 7.051], [1.92, 4.074, 5.037], [0.0, 5.432, 1.007], [0.0, 6.79, 3.022], [1.92, 8.148, 3.022], [1.92, 9.506, 1.007], [0.0, 5.432, 5.037], [0.0, 6.79, 7.051], [1.92, 8.148, 7.051], [1.92, 9.506, 5.037], [3.841, 0.0, 1.007], [3.841, 1.358, 3.022], [5.762, 2.716, 3.022], [5.762, 4.074, 1.007], [3.841, 0.0, 5.037], [3.841, 1.358, 7.051], [5.762, 2.716, 7.051], [5.762, 4.074, 5.037], [3.841, 5.432, 1.007], [3.841, 6.79, 3.022], [5.762, 8.148, 3.022], [5.762, 9.506, 1.007], [3.841, 5.432, 5.037], [3.841, 6.79, 7.051], [5.762, 8.148, 7.051], [5.762, 9.506, 5.037]]}, "structure_after_relaxing": {"cell_A": [[7.682, 0.0, 0.0], [0.0, 10.864, 0.0], [0.0, 0.0, 8.03]], "symbols": ["Si", "Si", "Si", "Si", "Sn", "Si", "Ge", "Si", "Si", "Si", "Si", "Si", "Sn", "Ge", "Ge", "Si", "Si", "Si", "Si", "Ge", "Si", "Si", "Si", "Si", "Si", "Si", "Si", "Sn", "Si", "Si", "Sn", "Si"], "positions_A": [[0.137, 0.146, 1.023], [0.034, 1.497, 2.913], [1.963, 2.758, 3.0], [1.945, 4.077, 1.06], [0.017, 0.047, 4.99], [-0.001, 1.442, 7.118], [1.959, 2.764, 7.05], [2.031, 3.945, 4.982], [0.031, 5.417, 1.067], [0.021, 6.86, 2.917], [1.961, 8.174, 2.981], [1.958, 9.551, 1.035], [0.02, 5.39, 4.974], [0.123, 6.725, 7.142], [2.0, 8.191, 7.064], [2.03, 9.41, 4.993], [3.72, 0.156, 1.015], [3.802, 1.364, 3.003], [5.717, 2.708, 3.003], [5.729, 4.072, 1.015], [3.812, 0.029, 4.979], [3.841, 1.318, 7.015], [5.723, 2.708, 7.042], [5.641, 3.948, 5.019], [3.803, 5.443, 1.026], [3.812, 6.722, 3.01], [5.717, 8.056, 3.074], [5.751, 9.613, 1.121], [3.805, 5.382, 4.996], [3.731, 6.599, 7.023], [5.707, 8.098, 6.947], [5.641, 9.487, 4.876]]}}, "second_layer": {"material": "Si", "cell": "four atoms", "unstrained_a_by_Vegards_law_A": 5.432, "mean_strain_in_plane_percent": 0.0, "strain_along_growth_axis_percent": -0.0, "mean_tensile_stress_in_plane_GPa": 0.0, "mean_bond_lengths_A": {"Si–Si": 2.352}, "band_gap_eV": {"HSE06": 1.138, "HSE06 with spin–orbit coupling": 1.123}, "HSE06_valleys_above_conduction_edge_eV": {"Δ": [-0.0, -0.0, 0.0], "X": [0.15, 0.15, 0.15], "L": [1.1, 1.1, 1.1, 1.1], "Γ": [2.18]}, "r2SCAN_splitting_of_top_two_valence_bands_eV": 0.0, "structure_before_relaxing": {"cell_A": [[3.841, 0.0, 0.0], [0.0, 5.432, 0.0], [0.0, 0.0, 3.841]], "symbols": ["Si", "Si", "Si", "Si"], "positions_A": [[0.0, 0.0, 0.96], [0.0, 1.358, 2.881], [1.92, 2.716, 2.881], [1.92, 4.074, 0.96]]}, "structure_after_relaxing": {"cell_A": [[3.841, 0.0, 0.0], [0.0, 5.432, 0.0], [0.0, 0.0, 3.841]], "symbols": ["Si", "Si", "Si", "Si"], "positions_A": [[0.0, 0.0, 0.96], [0.0, 1.358, 2.881], [1.92, 2.716, 2.881], [1.92, 4.074, 0.96]]}}, "superlattice_before_relaxing": {"cell_A": [[7.682, 0.0, 0.0], [0.0, 10.864, 0.0], [0.0, 0.0, 31.423]], "symbols": ["Si", "Si", "Si", "Si", "Sn", "Si", "Ge", "Si", "Si", "Si", "Si", "Si", "Sn", "Ge", "Ge", "Si", "Si", "Si", "Si", "Ge", "Si", "Si", "Si", "Si", "Si", "Si", "Si", "Sn", "Si", "Si", "Sn", "Si", "Si", "Si", "Si", "Si", "Sn", "Si", "Ge", "Si", "Si", "Si", "Si", "Si", "Sn", "Ge", "Ge", "Si", "Si", "Si", "Si", "Ge", "Si", "Si", "Si", "Si", "Si", "Si", "Si", "Sn", "Si", "Si", "Sn", "Si", "Si", "Si", "Si", "Si", "Si", "Si", "Si", "Si", "Si", "Si", "Si", "Si", "Si", "Si", "Si", "Si", "Si", "Si", "Si", "Si", "Si", "Si", "Si", "Si", "Si", "Si", "Si", "Si", "Si", "Si", "Si", "Si", "Si", "Si", "Si", "Si", "Si", "Si", "Si", "Si", "Si", "Si", "Si", "Si", "Si", "Si", "Si", "Si", "Si", "Si", "Si", "Si", "Si", "Si", "Si", "Si", "Si", "Si", "Si", "Si", "Si", "Si", "Si", "Si"], "positions_A": [[0.137, 0.146, 1.023], [0.034, 1.497, 2.913], [1.963, 2.758, 3.0], [1.945, 4.077, 1.06], [0.017, 0.047, 4.99], [7.681, 1.442, 7.118], [1.959, 2.764, 7.05], [2.031, 3.945, 4.982], [0.031, 5.417, 1.067], [0.021, 6.86, 2.917], [1.961, 8.174, 2.981], [1.958, 9.551, 1.035], [0.02, 5.39, 4.974], [0.123, 6.725, 7.142], [2.0, 8.191, 7.064], [2.03, 9.41, 4.993], [3.72, 0.156, 1.015], [3.802, 1.364, 3.003], [5.717, 2.708, 3.003], [5.729, 4.072, 1.015], [3.812, 0.029, 4.979], [3.841, 1.318, 7.015], [5.723, 2.708, 7.042], [5.641, 3.948, 5.019], [3.803, 5.443, 1.026], [3.812, 6.722, 3.01], [5.717, 8.056, 3.074], [5.751, 9.613, 1.121], [3.805, 5.382, 4.996], [3.731, 6.599, 7.023], [5.707, 8.098, 6.947], [5.641, 9.487, 4.876], [0.137, 0.146, 9.052], [0.034, 1.497, 10.942], [1.963, 2.758, 11.029], [1.945, 4.077, 9.089], [0.017, 0.047, 13.02], [7.681, 1.442, 15.147], [1.959, 2.764, 15.08], [2.031, 3.945, 13.012], [0.031, 5.417, 9.096], [0.021, 6.86, 10.947], [1.961, 8.174, 11.01], [1.958, 9.551, 9.064], [0.02, 5.39, 13.004], [0.123, 6.725, 15.171], [2.0, 8.191, 15.093], [2.03, 9.41, 13.022], [3.72, 0.156, 9.045], [3.802, 1.364, 11.033], [5.717, 2.708, 11.033], [5.729, 4.072, 9.044], [3.812, 0.029, 13.009], [3.841, 1.318, 15.044], [5.723, 2.708, 15.071], [5.641, 3.948, 13.048], [3.803, 5.443, 9.056], [3.812, 6.722, 11.04], [5.717, 8.056, 11.104], [5.751, 9.613, 9.151], [3.805, 5.382, 13.026], [3.731, 6.599, 15.053], [5.707, 8.098, 14.977], [5.641, 9.487, 12.906], [0.0, 0.0, 17.019], [0.0, 1.358, 18.94], [1.92, 2.716, 18.94], [1.92, 4.074, 17.019], [0.0, 0.0, 20.86], [0.0, 1.358, 22.781], [1.92, 2.716, 22.781], [1.92, 4.074, 20.86], [0.0, 0.0, 24.701], [0.0, 1.358, 26.622], [1.92, 2.716, 26.622], [1.92, 4.074, 24.701], [0.0, 0.0, 28.542], [0.0, 1.358, 30.463], [1.92, 2.716, 30.463], [1.92, 4.074, 28.542], [0.0, 5.432, 17.019], [0.0, 6.79, 18.94], [1.92, 8.148, 18.94], [1.92, 9.506, 17.019], [0.0, 5.432, 20.86], [0.0, 6.79, 22.781], [1.92, 8.148, 22.781], [1.92, 9.506, 20.86], [0.0, 5.432, 24.701], [0.0, 6.79, 26.622], [1.92, 8.148, 26.622], [1.92, 9.506, 24.701], [0.0, 5.432, 28.542], [0.0, 6.79, 30.463], [1.92, 8.148, 30.463], [1.92, 9.506, 28.542], [3.841, 0.0, 17.019], [3.841, 1.358, 18.94], [5.762, 2.716, 18.94], [5.762, 4.074, 17.019], [3.841, 0.0, 20.86], [3.841, 1.358, 22.781], [5.762, 2.716, 22.781], [5.762, 4.074, 20.86], [3.841, 0.0, 24.701], [3.841, 1.358, 26.622], [5.762, 2.716, 26.622], [5.762, 4.074, 24.701], [3.841, 0.0, 28.542], [3.841, 1.358, 30.463], [5.762, 2.716, 30.463], [5.762, 4.074, 28.542], [3.841, 5.432, 17.019], [3.841, 6.79, 18.94], [5.762, 8.148, 18.94], [5.762, 9.506, 17.019], [3.841, 5.432, 20.86], [3.841, 6.79, 22.781], [5.762, 8.148, 22.781], [5.762, 9.506, 20.86], [3.841, 5.432, 24.701], [3.841, 6.79, 26.622], [5.762, 8.148, 26.622], [5.762, 9.506, 24.701], [3.841, 5.432, 28.542], [3.841, 6.79, 30.463], [5.762, 8.148, 30.463], [5.762, 9.506, 28.542]]}, "superlattice_after_relaxing": {"cell_A": [[7.682, 0.0, 0.0], [0.0, 10.864, 0.0], [0.0, 0.0, 31.423]], "symbols": ["Si", "Si", "Si", "Si", "Sn", "Si", "Ge", "Si", "Si", "Si", "Si", "Si", "Sn", "Ge", "Ge", "Si", "Si", "Si", "Si", "Ge", "Si", "Si", "Si", "Si", "Si", "Si", "Si", "Sn", "Si", "Si", "Sn", "Si", "Si", "Si", "Si", "Si", "Sn", "Si", "Ge", "Si", "Si", "Si", "Si", "Si", "Sn", "Ge", "Ge", "Si", "Si", "Si", "Si", "Ge", "Si", "Si", "Si", "Si", "Si", "Si", "Si", "Sn", "Si", "Si", "Sn", "Si", "Si", "Si", "Si", "Si", "Si", "Si", "Si", "Si", "Si", "Si", "Si", "Si", "Si", "Si", "Si", "Si", "Si", "Si", "Si", "Si", "Si", "Si", "Si", "Si", "Si", "Si", "Si", "Si", "Si", "Si", "Si", "Si", "Si", "Si", "Si", "Si", "Si", "Si", "Si", "Si", "Si", "Si", "Si", "Si", "Si", "Si", "Si", "Si", "Si", "Si", "Si", "Si", "Si", "Si", "Si", "Si", "Si", "Si", "Si", "Si", "Si", "Si", "Si", "Si"], "positions_A": [[0.112, 0.114, 1.004], [0.024, 1.494, 2.878], [1.963, 2.762, 2.944], [1.927, 4.121, 1.013], [0.02, 0.052, 4.966], [7.678, 1.427, 7.107], [1.954, 2.75, 7.033], [2.029, 3.921, 4.952], [0.016, 5.486, 1.006], [0.015, 6.877, 2.897], [1.963, 8.172, 2.992], [1.931, 9.527, 1.041], [0.019, 5.376, 4.937], [0.119, 6.717, 7.11], [1.998, 8.182, 7.048], [2.032, 9.413, 4.99], [3.725, 0.115, 1.0], [3.805, 1.345, 2.98], [5.711, 2.709, 3.007], [5.747, 4.101, 1.049], [3.807, 0.039, 4.971], [3.841, 1.311, 7.01], [5.724, 2.698, 7.037], [5.638, 3.937, 5.021], [3.817, 5.483, 1.015], [3.809, 6.713, 3.023], [5.703, 8.068, 3.026], [5.749, 9.513, 0.964], [3.8, 5.367, 4.994], [3.731, 6.594, 7.01], [5.704, 8.103, 6.914], [5.636, 9.502, 4.834], [0.136, 0.129, 9.041], [0.04, 1.484, 10.928], [1.962, 2.763, 11.022], [1.945, 4.071, 9.07], [0.016, 0.025, 13.002], [7.651, 1.4, 15.143], [1.967, 2.68, 15.068], [2.03, 3.928, 13.027], [0.031, 5.41, 9.072], [0.028, 6.835, 10.936], [1.962, 8.158, 10.986], [1.957, 9.536, 9.047], [0.014, 5.388, 13.015], [0.093, 6.758, 15.17], [2.015, 8.159, 15.041], [2.038, 9.396, 12.988], [3.719, 0.141, 9.034], [3.8, 1.36, 11.014], [5.722, 2.692, 11.007], [5.732, 4.063, 9.029], [3.823, 0.011, 12.976], [3.876, 1.255, 15.025], [5.718, 2.703, 15.034], [5.645, 3.932, 13.012], [3.806, 5.434, 9.037], [3.809, 6.704, 11.022], [5.722, 8.027, 11.122], [5.749, 9.588, 9.157], [3.817, 5.369, 13.004], [3.767, 6.59, 15.025], [5.691, 8.188, 15.104], [5.642, 9.459, 12.932], [0.021, 0.034, 17.049], [0.012, 1.366, 18.978], [1.92, 2.72, 18.991], [1.938, 4.035, 17.059], [0.0, -0.003, 20.885], [0.003, 1.369, 22.796], [1.924, 2.728, 22.796], [1.922, 4.099, 20.886], [-0.0, 0.011, 24.715], [-0.004, 1.365, 26.638], [1.922, 2.709, 26.631], [1.922, 4.079, 24.721], [0.002, 0.016, 28.563], [0.026, 1.394, 30.472], [1.911, 2.79, 30.477], [1.919, 4.085, 28.528], [0.015, 5.369, 17.073], [0.003, 6.778, 18.957], [1.918, 8.151, 18.926], [1.946, 9.532, 17.014], [0.001, 5.448, 20.89], [0.001, 6.8, 22.808], [1.923, 8.155, 22.795], [1.921, 9.504, 20.863], [0.002, 5.439, 24.723], [-0.005, 6.809, 26.634], [1.922, 8.16, 26.647], [1.922, 9.517, 24.719], [0.01, 5.431, 28.537], [0.026, 6.768, 30.458], [1.912, 8.18, 30.511], [1.919, 9.522, 28.574], [3.835, 0.045, 17.049], [3.836, 1.388, 18.969], [5.769, 2.719, 18.937], [5.746, 4.049, 16.986], [3.845, -0.004, 20.869], [3.84, 1.365, 22.789], [5.761, 2.726, 22.786], [5.765, 4.087, 20.859], [3.842, 0.012, 24.716], [3.845, 1.36, 26.644], [5.759, 2.727, 26.646], [5.761, 4.081, 24.717], [3.836, 0.018, 28.581], [3.811, 1.419, 30.485], [5.766, 2.723, 30.502], [5.761, 4.085, 28.576], [3.829, 5.393, 17.029], [3.843, 6.802, 18.925], [5.771, 8.147, 18.989], [5.755, 9.614, 17.179], [3.845, 5.449, 20.859], [3.842, 6.795, 22.793], [5.761, 8.151, 22.808], [5.764, 9.501, 20.9], [3.84, 5.44, 24.719], [3.845, 6.804, 26.64], [5.759, 8.171, 26.609], [5.761, 9.522, 24.702], [3.829, 5.435, 28.558], [3.814, 6.792, 30.479], [5.768, 8.058, 30.332], [5.76, 9.523, 28.52]]}, "run_times": ["r²SCAN+rVV10 relaxation of a strained layer in VASP, 2 runs (4 to 32 atoms): 40 to 1,267 s each on 16 vCPUs (Intel Xeon).", "r²SCAN and HSE06 levels of a strained layer in VASP, 2 runs (4 to 32 atoms): 31 to 753 s each on 16 vCPUs (AMD EPYC, Intel Xeon).", "r²SCAN levels of a strained layer, without and with spin–orbit coupling, in VASP, 2 runs (4 to 32 atoms): 21 to 465 s each on 16 vCPUs (AMD EPYC, Intel Xeon).", "r²SCAN relaxation of the superlattice in VASP (128 atoms): 541 s on 60 vCPUs (Intel Xeon)."]}